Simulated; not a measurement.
{"formula": "CsBr3", "space_group": "Pnma", "property": "large polarons", "method": {"name": "r²SCAN+rVV10, by Fröhlich's model and Feynman's solution of it, from the band masses, the Born charges and the vibrations at Γ, with the response to a field in r²SCAN", "program": "dft", "known_error": "In our tests on six simple semiconductors and halides, the electrons' coupling lay within 20% of the value that follows from measurements in five (listed by Devreese, arXiv:cond-mat/0004497) and was half of it in CuCl (whose measured phonon we took from memory), and holes, edges of d or f bands and compounds of Pb, Bi or Po weren't tested."}, "notes": ["Spin–orbit coupling is left out. Where an edge is made of the levels of Br, other than s levels, it can change that carrier's mass severalfold, and the other values change with the mass.", "Masses are in electron masses, at the polar phonons' energy from each band edge, and α is the Fröhlich coupling. The model leaves out short-range forces, which can trap a carrier whatever its α.", "Here k is in the reciprocal vectors of the cell that is given.", "The remaining notes are on the crystal's structure and ground state.", "The gap of a halide in r²SCAN+rVV10 is typically 25 to 35% too narrow, by our tests."], "caution": "Some of these results are doubtful; see the notes after them.", "values": {"electron_frohlich_coupling": null, "electron_polaron_binding_meV": null, "electron_polaron_mass_m_e": null, "hole_frohlich_coupling": 7.24, "hole_polaron_binding_meV": null, "hole_polaron_mass_m_e": null, "mean_longitudinal_polar_phonon_meV": 14}, "structure": {"cell": {"a": 9.818, "b": 6.451, "c": 9.57}, "sites": [["Cs", "4c", 0.1837, 0.25, 0.0406], ["Br", "4c", 0.1206, 0.25, 0.5604], ["Br", "4c", 0.3237, 0.25, 0.3778], ["Br", "4c", 0.4361, 0.25, 0.7593]], "relaxed_in": "r²SCAN+rVV10", "starting_structure": "a calculated one from the Materials Project"}, "ground_state": {"method": "r²SCAN+rVV10", "program": "dft", "energy_above_hull_meV_per_atom": 0, "magnetic_order": "none"}, "notes_on_the_results": {"notes": ["ε∞ is 3.47 and ε₀ is 6.35, and 1/ε∞ − 1/ε₀, as a mean over directions, is 0.129. The longitudinal polar modes that screen most lie between 7 and 28 meV. One mean stands for them only roughly.", "Electrons, at the zone-boundary point k = (0, 0, 0.5): the conductivity mass is 3.1, and α uses ⟨√m⟩² = 3.0, over 2 bands. Summed over the polar modes, α is 7.28, and with a mean phonon of 14 meV the length √(ħ/2mω) is 9.4 Å. The polaron is bound by 120 meV, and its mass is 110. With the band's anisotropy, the coupling is taken to add to the polaron's mass as α = 8.14 would in a round band. The bands' mixing, which is left out, would make the polaron heavier. By direction and band, the masses run from about 1.6 to 7.3 or more, so one mass stands for them only roughly. The polaron's binding and mass are unsure, since so strongly coupled a carrier may well trap itself and hop, which a large polaron's model doesn't describe. None of these numbers for the electrons counts as a value, since in r²SCAN+rVV10 another valley at a point near k = (0.46, 0, 0), or a flat stretch of the band, lies within 0.05 eV of their edge, and the model leaves that out.", "Holes, at the zone-boundary point k = (0, 0.5, 0): the conductivity mass is 2.8, and α uses ⟨√m⟩² = 3.0, over 2 bands. Summed over the polar modes, α is 7.24, and with a mean phonon of 14 meV the length √(ħ/2mω) is 9.6 Å. The polaron is bound by 118 meV, and its mass is 130. With the band's anisotropy, the coupling is taken to add to the polaron's mass as α = 8.50 would in a round band. The bands' mixing, which is left out, would make the polaron heavier. By direction and band, the masses run from about 1.3 to 16 or more, so one mass stands for them only roughly. The polaron's binding and mass count as no value, since so strongly coupled a carrier may well trap itself and hop, which a large polaron's model doesn't describe.", "The lowest vibration at Γ, at 19 cm⁻¹, is too near zero to tell whether the crystal would distort."]}, "run_times": {"this_property": ["r²SCAN+rVV10 finite-difference Γ-point phonons with their ground state (16 atoms, 24 k-points): 64 s on 16 vCPUs (AMD EPYC).", "r²SCAN DFPT permittivity and Born charges with their ground state (16 atoms, 24 k-points, further k-points of its own for the field's response): 17 s on 16 vCPUs (AMD EPYC).", "r²SCAN+rVV10 single point with band energies, 3 runs (16 atoms, 16 k-points): from 8 s (bands at 14 k-points) to 15 s (bands at 56 k-points) on 16 vCPUs (AMD EPYC), summing to 34 s.", "r²SCAN+rVV10 single point with band energies, 2 runs (16 atoms, 16 k-points, bands at 11 k-points): 19 to 20 s each on 4 vCPUs (AMD EPYC).", "Together these used 33 vCPU-minutes."]}}